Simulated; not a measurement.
{"formula": "NaLiBa2Cl6", "space_group": "P2_1/c", "property": "effective masses", "method": {"name": "r²SCAN+rVV10 without spin–orbit coupling or phonons, as the bare bands' conductivity masses, averaged over each edge's carriers at 300 K", "program": "The DFT code and BoltzTraP2 26.3.1", "known_error": "We have no test on bands as narrow as its holes', whose masses depend strongly on the functional, and whose real carriers often hop as small polarons, while in our tests the electrons' masses of 12 semiconductors were 8% off HSE06's."}, "notes": ["A carrier's mass is the harmonic mean over directions.", "The distance to the next band is the least at one k-point, among the states within 0.1 eV of the edge.", "Coordinates of k are in the reciprocal axes of the conventional cell.", "The remaining notes are on the crystal's structure and ground state.", "The gap of a halide in r²SCAN+rVV10 is typically 25 to 35% too narrow, by our tests."], "caution": "Some of these results are doubtful; see the notes after them.", "values": {"electron_mass_mₑ": 2.7, "electron_masses_by_direction_mₑ": {"along b": 1.9, "at 6° from a": 2.3, "at 6° from the normal to the ab plane": 7.4}, "electron_density_of_states_mass_mₑ": 5.0, "effective_density_of_conduction_states_at_300_K_per_cm3": 2.8e+20, "conduction_bottom_at": "near k = (0.33, 0, −0.42)", "distance_to_the_next_conduction_band_eV": 0.0, "hole_mass_mₑ": 3.1, "hole_masses_by_direction_mₑ": {"at 9° from a": 1.7, "along b": 5.0, "at 9° from the normal to the ab plane": 5.4}, "hole_density_of_states_mass_mₑ": 3.0, "effective_density_of_valence_states_at_300_K_per_cm3": 1.3e+20, "valence_top_at": "Γ", "distance_to_the_next_valence_band_eV": 0.0}, "structure": {"cell": {"a": 6.729, "b": 7.693, "c": 11.922, "beta": 124.36}, "sites": [["Na", "2a", 0, 0, 0], ["Li", "2d", 0.5, 0, 0.5], ["Ba", "4e", 0.2839, 0.0982, 0.75], ["Cl", "4e", 0.1665, 0.0187, 0.2607], ["Cl", "4e", 0.2304, 0.6818, 0.0481], ["Cl", "4e", 0.3805, 0.1926, 0.0507]], "relaxed_in": "r²SCAN+rVV10", "starting_structure": "a calculated one from the Alexandria database"}, "ground_state": {"method": "r²SCAN+rVV10", "program": "dft", "energy_above_hull_meV_per_atom": 20, "magnetic_order": "none"}, "notes_on_the_results": {"notes": ["HSE06 puts the conduction bottom at Γ, so the electrons' masses may differ from these."]}, "run_times": {"this_property": ["r²SCAN+rVV10 single point with band energies, 5 runs (20 atoms, 24 k-points): from 22 s (bands at 39 k-points) to 49 s (bands at 320 k-points) on 16 vCPUs (Intel Xeon), summing to 3.1 min.", "r²SCAN+rVV10 single point with band energies (20 atoms, 24 k-points, bands at 1 k-point): 18 s on 4 vCPUs (Intel Xeon).", "BoltzTraP2, band interpolation and Boltzmann transport (20 atoms, 16 bands, 531 irreducible k-points): 6 s on 4 vCPUs (AMD EPYC).", "Together these used 52 vCPU-minutes."]}}